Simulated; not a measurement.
{"material": "amorphous SiO₂/largely crystalline HfO₂ with an oxide layer of 75% Mo and 25% In", "family": "dipole layers between amorphous silica and largely crystalline hafnia", "design": {"dopant": "Mo", "codopant": "In", "share": 25}, "added_cations_1e14_per_cm2": {"In": 1.81, "Mo": 5.44}, "method": "Learned potentials made this structure. NEP89 quenched the two films, and PET-MAD relaxed them, and then, with every mass set to 25 u, melted the middle of the stack at 5000 K, held it at 3200 K for 4.5 ps, cooled it to 1400 K in 9 ps and then to 100 K, and relaxed it. r²SCAN at 500 eV (PAW, Γ point, dipole correction) then relaxed it for up to 12 steps, towards 0.12 eV/Å. Atoms tagged 0 stayed where the potentials put them, and those tagged 2 moved as one body. The undoped stacks' and crystalline oxides' values were calculated beforehand in the DFT code, with the same PAW files. A threshold shift is the vacuum step of a blank, which is the same stack with a layer of HfO₂, less this stack's.", "check_against_measurements": "This method missed its check: for six elements, differences between mean shifts were 0.32 V off, where 0.25 was allowed and predicting no change gives 0.44. That supports a large change's direction, and not its size. The other quantities are unchecked. No measured shift was compared for In. No measured shift was compared for Mo.", "limits": "There is no silicon channel, gate metal or fixed charge, and the layer was put at the interface by hand. The potentials have no explicit long-range electrostatics. PET-MAD's energies favour large dipoles more than r²SCAN's do, so it probably exaggerates differences between layers. The slab's free faces can set its gap. The melt's height is fixed by an assumed volume for each oxide, which the added thickness mostly repeats.", "note": "This is one small glass. Its step scatters from glass to glass by 0.6 to 1.2 V, depending on the layer, so only the mean of many is a prediction. A state's shares are as the DFT code divides it among the atoms, and another division would give other shares.", "zero_of_the_shifts": "The blank only adds HfO₂ to HfO₂, which should shift nothing, yet its vacuum step lies 0.26 ± 0.05 V from that of the stack with no layer, for an unknown cause. So the zero of these shifts is unsure by about that much, and those from the blank were mostly more negative than the measured ones.", "threshold_shift_of_all_cells_V": {"mean": -0.289, "standard_error": 0.073, "cells": 125, "mean_from_the_stack_with_no_layer": -0.028}, "r2SCAN": {"vacuum_step_hafnia_less_silica_eV": -1.399, "slab_gap_eV": 2.189, "highest_filled_state_shares": {"O": 0.94, "Si": 0.0, "Hf": 0.03, "Mo": 0.01, "In": 0.01}, "lowest_empty_state_shares": {"O": 0.37, "Si": 0.0, "Hf": 0.05, "Mo": 0.58, "In": 0.0}, "threshold_shift_V": -0.246, "largest_force_left_eV_per_angstrom": 0.187, "dopants": {"In": {"effective_coordination_number": 4.1, "oxygen_bond_angstrom": 2.09, "share_of_its_oxygens_on_Si": 0.11, "share_of_its_oxygens_on_Hf": 0.33}, "Mo": {"effective_coordination_number": 4.61, "oxygen_bond_angstrom": 1.832, "share_of_its_oxygens_on_Si": 0.07, "share_of_its_oxygens_on_Hf": 0.64}}, "Si_O_Si_bridges": 47, "oxygens_on_one_Si": 2, "O_O_bonds": 0}, "structure_from_the_learned_potentials": {"cell_angstrom": [10.5, 10.5, 30.0], "elements": "O O O O O O Si Si Si O O O Si O Si Si Si Si O O O O O Si O O O Si O O Si O O O Si O O O Si O O Si O O O O O Si Si O Si O O O O O Si O O Si O Si O Si Si Si O O Si O O O O Hf Hf O Hf Hf O O Hf O O O Hf O O O O O O O Hf O Hf O O O O O Hf Hf O O O Hf Hf Hf O Hf O Hf O O O Hf O Hf O O O O O Hf O O O O O Hf O O Hf O Hf O O O Hf O O Hf Hf O O O Mo O O O O O O Mo Mo O In O In Mo O O O O Mo O O O O O O O Mo", "tags": "11001100000011010001100001110101101101101100000100001011100001010101011112222112122221212122212121222122211211112112121221211112221211111111221211111111111111111111111111111", "positions_angstrom": [[10.277, 5.718, 12.505], [3.959, 5.567, 10.908], [2.245, 6.961, 5.809], [9.739, 0.756, 5.023], [0.97, 1.212, 11.016], [7.377, 10.076, 9.739], [4.377, 3.445, 6.591], [8.325, 4.834, 6.371], [2.793, 5.748, 6.738], [3.972, 4.904, 5.958], [1.731, 2.239, 8.661], [9.006, 8.667, 5.35], [5.012, 0.033, 11.917], [4.094, 9.295, 12.402], [6.05, 4.673, 8.599], [7.849, 0.173, 11.189], [5.438, 9.182, 6.427], [8.047, 7.608, 6.147], [8.058, 1.578, 6.793], [3.074, 2.811, 10.794], [3.447, 7.94, 10.246], [2.16, 9.079, 7.56], [0.265, 2.458, 6.599], [9.608, 6.411, 8.382], [4.755, 3.789, 8.151], [7.043, 3.842, 9.534], [4.964, 6.149, 13.651], [0.437, 10.18, 11.076], [3.973, 8.956, 5.752], [8.451, 4.178, 11.631], [6.451, 1.424, 6.671], [7.816, 1.786, 11.069], [3.56, 4.108, 12.954], [10.213, 9.863, 7.23], [9.858, 4.878, 11.168], [0.513, 3.792, 10.656], [1.187, 9.284, 5.152], [5.587, 6.139, 9.152], [4.194, 2.932, 11.969], [9.506, 5.06, 7.484], [9.568, 5.934, 9.938], [3.815, 5.711, 12.56], [5.422, 9.258, 8.07], [1.712, 4.614, 7.209], [3.032, 2.526, 6.477], [6.487, 8.022, 6.02], [5.645, 2.652, 5.959], [4.04, 6.554, 9.565], [9.346, 2.083, 5.933], [3.34, 6.514, 8.05], [2.411, 8.58, 6.024], [6.914, 4.845, 7.218], [6.616, 10.285, 12.216], [8.411, 7.38, 7.756], [0.432, 9.548, 9.616], [9.363, 10.186, 11.595], [1.552, 2.55, 10.278], [0.404, 7.352, 8.153], [8.251, 6.157, 5.434], [1.647, 2.975, 7.232], [6.047, 0.08, 5.867], [2.915, 8.361, 11.769], [5.942, 1.275, 8.204], [7.237, 3.288, 11.029], [10.173, 9.781, 5.609], [5.913, 10.414, 9.084], [8.738, 3.546, 5.449], [4.874, 0.15, 10.295], [0.667, 8.96, 8.174], [5.744, 3.398, 11.674], [2.758, 6.974, 12.623], [4.412, 1.415, 12.543], [8.963, 1.555, 21.107], [2.05, 4.388, 23.445], [9.048, 4.382, 23.451], [0.299, 0.247, 23.153], [0.304, 6.972, 24.546], [7.334, 7.866, 20.926], [5.565, 6.797, 20.99], [7.302, 5.497, 23.166], [8.873, 10.448, 19.228], [7.302, 0.248, 23.16], [5.553, 5.828, 24.977], [0.283, 2.968, 22.962], [3.8, 1.719, 24.546], [7.531, 6.224, 19.574], [2.049, 0.579, 24.963], [3.737, 7.367, 16.723], [5.547, 3.016, 24.931], [2.156, 9.191, 21.319], [2.059, 8.272, 24.909], [3.818, 8.221, 22.958], [0.295, 1.72, 24.545], [5.47, 9.305, 21.344], [3.808, 6.974, 24.546], [3.831, 6.346, 19.337], [9.054, 8.269, 24.923], [6.195, 2.271, 16.821], [2.054, 5.832, 24.969], [2.042, 3.018, 24.912], [5.554, 9.633, 23.442], [0.363, 8.264, 20.815], [9.05, 0.574, 24.971], [3.803, 0.248, 23.151], [5.558, 8.27, 24.921], [7.221, 2.62, 20.803], [5.58, 0.015, 19.684], [5.553, 4.383, 23.454], [0.902, 6.604, 15.041], [3.757, 2.542, 20.873], [2.246, 4.137, 21.274], [0.112, 3.376, 17.437], [5.545, 0.573, 24.969], [7.221, 1.161, 19.305], [5.901, 5.436, 17.457], [7.298, 1.72, 24.553], [9.007, 7.926, 14.432], [9.049, 9.633, 23.444], [5.527, 1.517, 21.159], [9.057, 5.826, 24.975], [3.808, 2.969, 22.965], [1.802, 5.126, 17.965], [3.806, 5.496, 23.161], [1.764, 0.72, 18.92], [8.781, 9.827, 17.371], [5.577, 4.079, 21.283], [6.769, 0.172, 15.021], [9.041, 3.017, 24.929], [7.296, 2.966, 22.968], [2.052, 9.638, 23.438], [9.04, 9.313, 21.219], [0.3, 5.494, 23.16], [3.796, 7.916, 20.828], [1.824, 1.65, 20.805], [7.452, 3.93, 17.066], [8.924, 4.186, 21.175], [0.852, 3.636, 15.653], [1.507, 9.207, 11.86], [0.059, 2.664, 20.882], [4.233, 8.89, 19.097], [0.298, 8.219, 22.96], [7.306, 6.974, 24.553], [5.625, 5.259, 19.546], [7.308, 8.218, 22.963], [3.84, 3.918, 19.342], [6.935, 3.702, 19.085], [5.481, 0.89, 15.975], [10.366, 1.745, 18.949], [9.029, 5.254, 15.294], [7.21, 9.119, 19.422], [1.913, 6.72, 20.684], [4.181, 1.859, 15.205], [6.317, 7.469, 15.744], [9.915, 6.348, 14.298], [3.818, 9.011, 17.162], [8.918, 2.676, 16.781], [2.779, 3.236, 15.88], [0.35, 4.328, 19.664], [7.856, 8.896, 15.868], [2.384, 5.182, 19.59], [6.569, 4.575, 15.206], [9.194, 6.802, 21.267], [10.368, 6.938, 19.153], [5.43, 10.307, 17.536], [9.324, 5.637, 19.745], [1.936, 2.222, 17.597], [3.774, 1.032, 19.408], [9.062, 4.912, 18.016], [3.89, 4.958, 15.797], [0.356, 9.744, 19.441], [2.226, 9.72, 17.494], [4.209, 9.791, 15.586], [5.417, 5.862, 15.541]]}, "structure_after_r2SCAN": {"cell_angstrom": [10.5, 10.5, 30.0], "elements": "O O O O O O Si Si Si O O O Si O Si Si Si Si O O O O O Si O O O Si O O Si O O O Si O O O Si O O Si O O O O O Si Si O Si O O O O O Si O O Si O Si O Si Si Si O O Si O O O O Hf Hf O Hf Hf O O Hf O O O Hf O O O O O O O Hf O Hf O O O O O Hf Hf O O O Hf Hf Hf O Hf O Hf O O O Hf O Hf O O O O O Hf O O O O O Hf O O Hf O Hf O O O Hf O O Hf Hf O O O Mo O O O O O O Mo Mo O In O In Mo O O O O Mo O O O O O O O Mo", "tags": "11001100000011010001100001110101101101101100000100001011100001010101011112222112122221212122212121222122211211112112121221211112221211111111221211111111111111111111111111111", "positions_angstrom": [[10.461, 5.667, 12.418], [3.905, 5.5, 10.791], [2.245, 6.961, 5.809], [9.739, 0.756, 5.023], [1.003, 1.184, 11.018], [7.385, 10.088, 9.72], [4.377, 3.445, 6.591], [8.325, 4.834, 6.371], [2.793, 5.748, 6.738], [3.972, 4.904, 5.958], [1.731, 2.239, 8.661], [9.006, 8.667, 5.35], [4.984, 0.008, 11.865], [4.101, 9.264, 12.381], [6.05, 4.673, 8.599], [7.856, 0.181, 11.17], [5.438, 9.182, 6.427], [8.047, 7.608, 6.147], [8.058, 1.578, 6.793], [3.052, 2.86, 10.766], [3.476, 7.928, 10.227], [2.16, 9.079, 7.56], [0.265, 2.458, 6.599], [9.608, 6.411, 8.382], [4.755, 3.789, 8.151], [7.062, 3.853, 9.525], [5.219, 6.196, 13.253], [0.442, 10.162, 11.079], [3.973, 8.956, 5.752], [8.479, 4.198, 11.624], [6.451, 1.424, 6.671], [7.861, 1.793, 11.048], [3.654, 4.12, 12.909], [10.213, 9.863, 7.23], [9.892, 4.854, 11.126], [0.486, 3.747, 10.59], [1.187, 9.284, 5.152], [5.609, 6.151, 9.142], [4.217, 2.907, 11.886], [9.506, 5.06, 7.484], [9.575, 5.934, 9.933], [3.909, 5.72, 12.421], [5.422, 9.258, 8.07], [1.712, 4.614, 7.209], [3.032, 2.526, 6.477], [6.487, 8.022, 6.02], [5.645, 2.652, 5.959], [4.056, 6.557, 9.524], [9.346, 2.083, 5.933], [3.34, 6.514, 8.05], [2.411, 8.58, 6.024], [6.914, 4.845, 7.218], [6.589, 10.306, 12.164], [8.411, 7.38, 7.756], [0.427, 9.548, 9.613], [9.364, 10.18, 11.587], [1.545, 2.527, 10.264], [0.404, 7.352, 8.153], [8.251, 6.157, 5.434], [1.647, 2.975, 7.232], [6.047, 0.08, 5.867], [2.931, 8.339, 11.742], [5.942, 1.275, 8.204], [7.279, 3.291, 11.011], [10.173, 9.781, 5.609], [5.919, 10.412, 9.07], [8.738, 3.546, 5.449], [4.85, 0.117, 10.251], [0.667, 8.96, 8.174], [5.768, 3.348, 11.629], [2.817, 6.936, 12.576], [4.312, 1.377, 12.426], [9.553, 1.58, 20.5], [2.63, 4.43, 22.878], [9.627, 4.424, 22.884], [0.878, 0.288, 22.586], [0.883, 7.013, 23.979], [7.866, 7.93, 20.363], [6.096, 6.857, 20.425], [7.881, 5.539, 22.599], [9.411, 10.518, 18.74], [7.881, 0.29, 22.593], [6.132, 5.87, 24.41], [0.862, 3.01, 22.395], [4.379, 1.76, 23.979], [8.112, 6.302, 19.046], [2.628, 0.62, 24.396], [4.347, 7.659, 15.997], [6.126, 3.058, 24.363], [2.746, 9.305, 20.753], [2.638, 8.313, 24.342], [4.397, 8.262, 22.39], [0.874, 1.762, 23.978], [6.071, 9.359, 20.763], [4.388, 7.015, 23.978], [4.337, 6.432, 18.717], [9.633, 8.311, 24.356], [6.774, 2.418, 16.49], [2.634, 5.874, 24.402], [2.621, 3.06, 24.345], [6.133, 9.675, 22.874], [0.966, 8.399, 20.248], [9.629, 0.615, 24.404], [4.382, 0.29, 22.584], [6.138, 8.312, 24.354], [7.796, 2.71, 20.23], [6.15, 0.095, 19.106], [6.132, 4.424, 22.887], [1.31, 6.7, 14.877], [4.388, 2.637, 20.284], [3.025, 4.294, 20.733], [0.648, 3.391, 16.66], [6.124, 0.615, 24.402], [7.794, 1.244, 18.75], [6.541, 5.668, 16.958], [7.877, 1.761, 23.986], [9.52, 8.022, 14.102], [9.628, 9.674, 22.877], [6.097, 1.567, 20.586], [9.636, 5.868, 24.408], [4.387, 3.011, 22.398], [2.189, 4.909, 17.536], [4.385, 5.537, 22.594], [2.326, 0.907, 18.296], [9.392, 9.969, 16.853], [6.121, 4.126, 20.719], [7.441, 0.449, 14.581], [9.62, 3.058, 24.362], [7.875, 3.008, 22.401], [2.631, 9.679, 22.87], [9.598, 9.352, 20.642], [0.879, 5.536, 22.593], [4.349, 7.989, 20.24], [2.414, 1.865, 20.17], [8.052, 4.096, 16.536], [9.422, 4.184, 20.633], [1.393, 3.854, 14.928], [1.511, 9.164, 11.841], [0.577, 2.776, 20.305], [4.818, 8.977, 18.516], [0.877, 8.261, 22.393], [7.885, 7.015, 23.985], [6.167, 5.35, 18.984], [7.887, 8.26, 22.396], [4.405, 3.996, 18.722], [7.472, 3.813, 18.544], [6.108, 1.137, 15.49], [10.994, 2.035, 18.358], [9.347, 5.485, 15.292], [7.785, 9.182, 18.846], [2.493, 6.873, 20.108], [5.0, 2.257, 14.651], [6.869, 7.589, 15.125], [10.316, 6.42, 14.165], [4.378, 9.245, 16.61], [9.415, 2.796, 16.024], [3.337, 3.407, 15.168], [1.002, 4.765, 19.626], [8.294, 9.079, 15.461], [2.929, 5.235, 19.083], [6.988, 4.666, 14.683], [9.768, 6.858, 20.798], [10.869, 7.158, 18.577], [6.095, 10.347, 16.956], [9.938, 5.805, 19.264], [2.442, 2.173, 16.731], [4.35, 1.14, 18.762], [9.752, 4.758, 17.696], [4.406, 5.132, 15.561], [0.933, 9.981, 18.95], [2.746, 9.775, 17.018], [4.65, 10.264, 15.115], [5.913, 5.992, 15.092]]}, "run_times": ["melt and quench of 2 cells with the learned potential PET-MAD, 64 runs (173 atoms): 3,303 to 6,552 s each on 4 vCPUs (AMD EPYC).", "r²SCAN relaxation, 128 runs (173 atoms): 122 to 1,024 s each on 16 vCPUs (AMD EPYC, Intel Xeon).", "HSE06 single point, 3 runs (173 atoms): 577 to 1,211 s each on 16 vCPUs (AMD EPYC, Intel Xeon)."]}